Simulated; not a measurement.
{"formula": "C7H7BO3", "space_group": "C2/c", "property": "orbital make-up of the electronic states", "method": {"name": "r²SCAN+rVV10, with Löwdin's projections of the states", "program": "our DFT code", "known_error": "In our tests on 61 crystals, our DFT code and VASP agreed within 0.05 eV on a centre and 1 point on a share nine times in ten, but another choice of orbitals often changes a share by 10 to 60% of itself, and typically moves a centre by 0.1 eV, or by 0.3 for an early metal's d and 0.7 for a metal's p."}, "notes": ["Our DFT code projects the states on free atoms' orbitals, made orthogonal by Löwdin's method, and our own script averages over energy, so counts and shares are approximate.", "A shell's centre is the mean energy of the middle 80% of its filled states, over all its element's atoms, and its marks are the means around their 10% and 90% points. Its count includes its share of the bonds, so a formally empty shell has one too.", "What a shell has below the lowest energy that is counted, as in the 2s bands of N, O and F, is left out, so its count can be short.", "Energies are from the valence-band top, and states are counted down to −12 eV. A shell may have gaps between its marks, so its centre is a mean and needn't be a level. Weight in a distant band can pull a mark far out, and the centre too.", "The shares of the highest filled and the lowest empty state are means over any states that are degenerate with them. Those within 0.3 eV can differ, since a flatter band nearby can outweigh that state.", "The rest of the states lies in shells that aren't named, such as most elements' outer s, or in no orbital, as between the atoms.", "The remaining notes are on the crystal's structure and ground state.", "In a crystal of molecules, the gap in r²SCAN+rVV10 was typically 35 to 45% narrower than by G₀W₀ in our tests."], "values": {"filled_shells": {"C 2p": {"electrons_per_atom": 2.8, "centre_eV": -4.16, "lower_mark_eV": -9.0, "upper_mark_eV": -0.5}, "H 1s": {"electrons_per_atom": 0.6, "centre_eV": -5.58, "lower_mark_eV": -9.4, "upper_mark_eV": -1.9}, "B 2p": {"electrons_per_atom": 1.3, "centre_eV": -4.48, "lower_mark_eV": -8.1, "upper_mark_eV": -1.9}, "O 2p": {"electrons_per_atom": 4.8, "centre_eV": -3.64, "lower_mark_eV": -7.8, "upper_mark_eV": -0.8}}, "shares_within_0.3_eV_of_the_valence_band_top_percent": {"C 2p": 70, "O 2p": 26, "H 1s": 3, "the rest": 1}, "shares_within_0.3_eV_of_the_conduction_band_bottom_percent": {"C 2p": 75, "O 2p": 20, "B 2p": 1, "the rest": 4}, "shares_of_the_highest_filled_state_percent": {"C 2p": 90, "O 2p": 9, "the rest": 1}, "shares_of_the_lowest_empty_state_percent": {"C 2p": 74, "O 2p": 20, "H 1s": 1, "B 2p": 1, "the rest": 5}}, "structure": {"cell": {"a": 22.455, "b": 3.625, "c": 16.934, "beta": 102.75}, "sites": [["C", "8f", 0.1006, 0.14, 0.3094], ["C", "8f", 0.113, 0.182, 0.3933], ["C", "8f", 0.1275, 0.0541, 0.6834], ["C", "8f", 0.1444, 0.0022, 0.7705], ["C", "8f", 0.1712, 0.0797, 0.4367], ["C", "8f", 0.2022, 0.1025, 0.8155], ["C", "8f", 0.2154, 0.0593, 0.8985], ["H", "8f", 0.0203, 0.5143, 0.077], ["H", "8f", 0.0561, 0.2168, 0.2732], ["H", "8f", 0.0807, -0.0348, 0.6542], ["H", "8f", 0.1115, 0.3042, 0.5527], ["H", "8f", 0.1826, 0.1089, 0.5022], ["H", "8f", 0.2359, 0.2147, 0.785], ["H", "8f", 0.2398, 0.3655, 0.0664], ["B", "8f", 0.063, 0.339, 0.4356], ["O", "8f", 0.0078, 0.4344, 0.3894], ["O", "8f", 0.0727, 0.3859, 0.5179], ["O", "8f", 0.1607, 0.1939, 0.6427]], "relaxed_in": "r²SCAN+rVV10", "starting_structure": "a measured one from the Crystallography Open Database"}, "ground_state": {"method": "r²SCAN+rVV10", "program": "our DFT code", "energy_above_hull_meV_per_atom": 212, "magnetic_order": "none"}, "run_times": {"this_property": ["Our DFT code, r²SCAN+rVV10 single point with density of states (72 atoms, 147 k-points, 1,024-point k-mesh for the density of states): 6.4 min on 16 vCPUs (AMD EPYC)."]}}